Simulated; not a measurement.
{"reaction": "[La(NHtBu)3]2 → 2 La(NHtBu)3", "what": "Splitting the dimer of tris(tert-butylamido)lanthanum, in the gas", "ligands": {"NHtBu": "tert-butylamido"}, "about": "Each species is calculated as one uncharged molecule in vacuum, in its lowest form found, whatever its form in a real solid, liquid or vapour. Molecules are chosen to fill series, and some have never been made.", "series": ["Splitting the dimer of M(NHtBu)3, in the gas", "Splitting the dimer of LaZ3, in the gas"], "method": {"program": "The DFT code, in Gaussian basis sets, with all electrons and scalar relativity (X2C).", "structures": "Shapes, conformers and spins were searched with the learned potential OrbMol-v2. The lowest few of each spin were then relaxed in PBE0-D3(BJ), which also gave the harmonic vibrations. That used x2c-TZVPPall on C and H, and the energies' basis on other atoms.", "energies": "Single points on those structures, each with a search for lower electronic states, in x2c-TZVPPall (quadruple zeta from K on) with added diffuse functions, and with no counterpoise correction. Open shells are unrestricted, and so is a singlet where that lowers it. Each species has the spin that is lowest in ωB97M-V, which is the main method. ωB97M(2) is a double hybrid.", "thermal_terms": "An ideal gas at 1 bar, of rigid rotors with PBE0-D3(BJ)'s unscaled harmonic vibrations. The entropy of modes under about 100 cm⁻¹ is damped by Grimme's formula. Only one conformer counts, so entropies and free energies of floppy molecules are rough. All the methods share these terms, and the spin–orbit shift.", "charges_and_bond_orders": "Intrinsic charges and spin populations come from the DFT code's own form of intrinsic atomic orbitals, and bond orders are Wiberg–Mayer indices in similar orbitals.", "spin_orbit_coupling": "Its shift is that of self-consistent two-component PBE0, in a triple-zeta basis with spin–orbit core potentials on heavy atoms. A light degenerate radical has its first-order lowering instead, and a free F, Cl or Br atom has its hydride's shift plus that lowering (an atom's from the DFT code's built-in PBE atom)."}, "check_against_measurements": "This reaction counts as unchecked, as the check had too few cases like it. On 20 measured enthalpies of splitting dimers (halides of Li, Na, K, Al, Ga, In, Sn and Fe, and Al2Me6), ωB97M-V is off by a mean of 5 kJ/mol (3.1%), and passes the marks that were set beforehand.", "check_of_the_search": "Of 139 random reactions that were searched again, with 2.5 times the effort and other random starts, 0 of 263 species and 2 of 32 saddles came out over 4 kJ/mol lower. The largest fall in a barrier was 41 kJ/mol (13%). The reaction enthalpies moved by a mean of 0.1 kJ/mol (0.04%). That leaves out 1 whose repeat hadn't ended.", "products_less_reactants": {"enthalpy_at_298_K_kJ_per_mol": {"ωB97M-V": 222.0, "PBE0-D3(BJ)": 212.8, "r²SCAN-D4": 199.0, "ωB97M(2)": 220.7}, "agreement": "The 4 values agree on its sign. They span 23 kJ/mol, or 10% of ωB97M-V's.", "its_parts_kJ_per_mol": {"ωB97M-V electronic energy": 225.8, "spin–orbit shift": -0.2, "PBE0-D3(BJ) zero-point energy": -1.6, "heating to 298 K": -2.1}, "PBE0-D3(BJ)_entropy_at_298_K_J_per_mol_K": 198, "ωB97M-V_Gibbs_energy_at_1_bar_kJ_per_mol": {"298 K": 163, "500 K": 120, "700 K": 77}, "D3(BJ)_dispersion's_part_of_PBE0's_value_kJ_per_mol": 69.3}, "ceilings_on_the_rate": {"method": "A rough ceiling, as no path was searched: the equilibrium constant, times the rate at which the two products would rejoin if every collision of hard spheres 5 Å across did so, and at most kT/h. A barrier to rejoining, a change of spin or the need to line up makes the real rate lower, perhaps by powers of ten. It's the forward rate alone, in the high-pressure limit, so a small molecule at a reactor's pressure can be far slower, and a surface far faster. The rates aren't checked against measurements, and an error of 10 kJ/mol changes one 8-fold at 300 °C. The methods share their entropies, whose error can be tenfold too, and isn't in the spread.", "200 °C": {"log10_of_the_rate_per_s": {"ωB97M-V": -4.7, "PBE0-D3(BJ)": -3.7, "r²SCAN-D4": -2.2, "ωB97M(2)": -4.6}, "spread_across_methods_in_powers_of_ten": 2.5, "in_ωB97M-V": {"set_by": "the products' parting", "ΔH_kJ_per_mol": 219, "log10_of_the_prefactor_of_exp(−ΔH/RT)_per_s": 19.5}}, "300 °C": {"log10_of_the_rate_per_s": {"ωB97M-V": -0.4, "PBE0-D3(BJ)": 0.5, "r²SCAN-D4": 1.7, "ωB97M(2)": -0.3}, "spread_across_methods_in_powers_of_ten": 2.1, "in_ωB97M-V": {"set_by": "the products' parting", "ΔH_kJ_per_mol": 217, "log10_of_the_prefactor_of_exp(−ΔH/RT)_per_s": 19.4}}, "400 °C": {"log10_of_the_rate_per_s": {"ωB97M-V": 2.7, "PBE0-D3(BJ)": 3.4, "r²SCAN-D4": 4.4, "ωB97M(2)": 2.7}, "spread_across_methods_in_powers_of_ten": 1.8, "in_ωB97M-V": {"set_by": "the products' parting", "ΔH_kJ_per_mol": 216, "log10_of_the_prefactor_of_exp(−ΔH/RT)_per_s": 19.4}}}, "species": [{"species": "[La(NHtBu)3]2", "name": "tris(tert-butylamido)lanthanum dimer", "formula": "C24H60La2N6", "spin": "singlet", "starts_relaxed": {"by the learned potential": 108, "by DFT, until clearly higher": 4}, "in_PBE0-D3(BJ)": {"bonds_to_the_centre": [{"ligand": "NHtBu", "count": 2, "distances_Å": {"La–N": 2.286}, "bond_order": 1.0, "relaxed_force_constant_N_per_m": 170, "ligand's_intrinsic_charge_e": -0.36}, {"ligand": "NHtBu", "count": 1, "binds": "bridging", "distances_Å": {"La–N": [2.526, 2.555]}, "sum_of_those_bonds'_orders": 1.03, "ligand's_intrinsic_charge_e": -0.34}, {"ligand": "NHtBu", "count": 1, "distances_Å": {"La–N": 2.297}, "bond_order": 0.95, "relaxed_force_constant_N_per_m": 164, "ligand's_intrinsic_charge_e": -0.38}, {"ligand": "NHtBu", "count": 1, "distances_Å": {"La–N": 2.311}, "bond_order": 0.91, "relaxed_force_constant_N_per_m": 157, "ligand's_intrinsic_charge_e": -0.4}, {"ligand": "NHtBu", "count": 1, "binds": "bridging", "distances_Å": {"La–N": [2.523, 2.529]}, "sum_of_those_bonds'_orders": 1.04, "ligand's_intrinsic_charge_e": -0.33}], "angles_degrees": {"N–La–N": [80, 102, 111, 117, 118, 119]}, "distance_between_the_centres_Å": 3.859, "bond_order_between_the_centres": 0.04, "centre's_charge_e": {"intrinsic": 1.08, "Bader": 2.04}, "dipole_moment_D": 1.18, "highest_filled_level_eV": -5.47, "orbital_gap_eV": 4.88, "zero_point_energy_kJ_per_mol": 2152.3, "entropy_at_298_K_J_per_mol_K": 1122, "strongest_harmonic_infrared_bands_[cm⁻¹,km/mol]": [[642, 239], [1246, 359], [1252, 233], [3113, 269], [3120, 490]], "atoms_Å": "La 0.000 0.000 0.000; C -3.025 2.719 -1.561; C -2.057 2.690 -0.375; C -2.602 3.584 0.740; C -0.708 3.240 -0.834; N -1.854 1.334 0.099; H -3.996 2.314 -1.264; H -2.640 2.101 -2.375; H -3.181 3.733 -1.938; H -1.914 3.590 1.587; H -3.564 3.203 1.091; H -2.750 4.614 0.401; H -0.798 4.268 -1.191; H 0.009 3.241 -0.006; H -0.302 2.657 -1.668; H -2.737 0.968 0.446; C -1.254 -4.179 0.895; C -1.146 -2.818 1.586; C -2.433 -2.033 1.345; C -0.971 -3.034 3.091; N -0.044 -2.047 1.039; H -1.399 -4.048 -0.179; H -2.086 -4.771 1.288; H -0.335 -4.751 1.042; H -2.597 -1.867 0.275; H -3.304 -2.568 1.728; H -2.396 -1.062 1.850; H -1.799 -3.606 3.520; H -0.046 -3.581 3.288; H -0.908 -2.073 3.604; H 0.820 -2.562 1.192; C 3.634 -0.841 0.187; C 3.312 0.579 0.646; C 4.586 1.419 0.581; C 2.815 0.541 2.095; N 2.279 1.128 -0.246; H 2.746 -1.481 0.200; H 4.044 -0.842 -0.827; H 4.373 -1.303 0.844; H 5.361 1.031 1.247; H 4.380 2.453 0.869; H 4.989 1.421 -0.435; H 2.519 1.541 2.424; H 1.955 -0.131 2.209; H 3.586 0.177 2.779; H 2.149 2.107 0.014; La 2.480 1.053 -2.763; C 2.767 4.663 -5.292; C 1.750 3.561 -4.983; C 2.009 2.368 -5.899; C 0.341 4.094 -5.252; N 1.867 3.097 -3.613; H 3.783 4.300 -5.127; H 2.607 5.518 -4.630; H 2.688 5.015 -6.324; H 1.263 1.585 -5.732; H 3.004 1.944 -5.727; H 1.957 2.650 -6.952; H 0.221 4.428 -6.286; H -0.399 3.317 -5.047; H 0.127 4.943 -4.597; H 1.594 3.849 -2.984; C 6.705 -0.418 -3.292; C 5.570 0.282 -4.043; C 5.670 1.785 -3.794; C 5.721 0.011 -5.542; N 4.279 -0.165 -3.551; H 6.622 -0.226 -2.221; H 7.688 -0.081 -3.632; H 6.649 -1.499 -3.446; H 5.616 2.005 -2.722; H 6.614 2.190 -4.162; H 4.865 2.328 -4.300; H 6.690 0.347 -5.923; H 5.633 -1.060 -5.741; H 4.933 0.520 -6.101; H 4.229 -1.177 -3.641; C 0.621 -1.408 -4.657; C 0.275 -1.556 -3.173; C 1.279 -2.496 -2.513; C -1.124 -2.158 -3.047; N 0.340 -0.254 -2.493; H -0.055 -0.698 -5.139; H 1.648 -1.051 -4.795; H 0.542 -2.360 -5.189; H 1.293 -3.466 -3.014; H 1.018 -2.665 -1.465; H 2.296 -2.094 -2.556; H -1.376 -2.316 -1.995; H -1.871 -1.488 -3.480; H -1.198 -3.122 -3.557; H -0.394 0.329 -2.897"}}, {"species": "La(NHtBu)3", "name": "tris(tert-butylamido)lanthanum", "formula": "C12H30LaN3", "spin": "singlet", "starts_relaxed": {"by the learned potential": 48, "by DFT, until clearly higher": 2}, "in_PBE0-D3(BJ)": {"bonds_to_the_centre": [{"ligand": "NHtBu", "count": 3, "distances_Å": {"La–N": 2.284}, "bond_order": 1.01, "relaxed_force_constant_N_per_m": 176, "ligand's_intrinsic_charge_e": -0.36}], "angles_degrees": {"N–La–N": [120]}, "centre's_charge_e": {"intrinsic": 1.1, "Bader": 2.03}, "dipole_moment_D": 0.28, "highest_filled_level_eV": -5.59, "orbital_gap_eV": 4.53, "zero_point_energy_kJ_per_mol": 1075.4, "entropy_at_298_K_J_per_mol_K": 660, "strongest_harmonic_infrared_bands_[cm⁻¹,km/mol]": [[535, 187], [554, 214], [1248, 484], [3111, 207], [3120, 319]], "atoms_Å": "La 0.000 0.000 0.000; C 4.285 0.909 0.823; C 3.379 0.531 -0.350; C 2.814 1.805 -0.972; C 4.207 -0.210 -1.402; N 2.264 -0.284 0.099; H 5.127 1.530 0.503; H 3.717 1.456 1.578; H 4.690 0.010 1.294; H 2.229 2.371 -0.240; H 2.174 1.571 -1.828; H 3.611 2.460 -1.330; H 5.048 0.392 -1.756; H 4.609 -1.136 -0.982; H 3.582 -0.473 -2.258; H 2.627 -1.136 0.522; C -1.795 -3.025 2.738; C -1.141 -2.945 1.357; C 0.368 -3.112 1.511; C -1.681 -4.079 0.482; N -1.390 -1.654 0.741; H -2.876 -2.892 2.653; H -1.410 -2.233 3.384; H -1.610 -3.989 3.220; H 0.616 -4.070 1.971; H 0.786 -2.325 2.147; H 0.867 -3.078 0.537; H -1.495 -5.060 0.928; H -1.212 -4.050 -0.504; H -2.759 -3.969 0.345; H -2.394 -1.524 0.639; C -2.542 3.603 -0.659; C -2.234 2.257 -1.318; C -3.180 1.200 -0.755; C -2.461 2.376 -2.826; N -0.872 1.841 -1.032; H -2.403 3.535 0.422; H -1.864 4.373 -1.037; H -3.567 3.928 -0.859; H -4.223 1.461 -0.941; H -3.056 1.100 0.328; H -2.999 0.225 -1.220; H -2.264 1.419 -3.314; H -1.781 3.117 -3.254; H -3.484 2.682 -3.061; H -0.230 2.541 -1.396"}}], "notes_on_the_results": {"remarks": ["The dimer is bridged by 2 NHtBu."]}, "run_times": ["search over shapes, conformers and spins, with the learned potential OrbMol-v2, 2 runs (46 to 92 atoms): 486 to 6,491 s each on 4 vCPUs (AMD EPYC).", "PBE0-D3(BJ) relaxations and vibrations, in the DFT code (92 atoms): 279 s on one H200.", "single points in four functionals, with PBE0's charges and bond orders, in the DFT code (92 atoms): 87 s on one H200.", "PBE0-D3(BJ) relaxations and vibrations, in the DFT code (46 atoms): 951 s on 16 vCPUs (AMD EPYC).", "single points in four functionals, with PBE0's charges and bond orders, in the DFT code (46 atoms): 463 s on 16 vCPUs (AMD EPYC).", "PBE0 single points without and with spin–orbit coupling, in the DFT code (92 atoms): 75 s on 32 vCPUs (AMD EPYC).", "PBE0 single points without and with spin–orbit coupling, in the DFT code (46 atoms): 51 s on 16 vCPUs (AMD EPYC)."]}